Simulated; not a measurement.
{"formula": "SrAl2H2", "space_group": "P-3m1", "property": "electric field gradients and quadrupole couplings", "method": {"name": "r²SCAN", "program": "dft", "known_error": "In our tests on 74 crystals, 83 quadrupole couplings of various elements lay typically 10% from the measured ones, and within 25% four times in five, though small ones can be far off."}, "notes": ["The gradients are for atoms at rest. Vzz is the tensor's principal value of largest size. A coupling is the size of eQVzz/h, for the isotope's tabulated quadrupole moment Q (Stone, IAEA, INDC(NDS)-0833, 2021).", "Our tests had no ²H."], "caution": "Some of these results are doubtful; see the notes after them.", "structure": {"cell": {"a": 4.52, "c": 4.77}, "sites": [["Sr", "1a", 0, 0, 0], ["Al", "2d", "1/3", "2/3", 0.4592], ["H", "2d", "1/3", "2/3", 0.1031]], "relaxed_in": "r²SCAN", "starting_structure": "a measured one, of the deuterated compound, from the Crystallography Open Database"}, "values": {"sites": {"Sr": {"Vzz_1e21_V_per_m2": 1.34, "asymmetry": 0.0, "isotope": "87Sr", "quadrupole_coupling_size_MHz": 9.92, "highest_NQR_line_MHz": 1.65}, "Al": {"Vzz_1e21_V_per_m2": 1.87, "asymmetry": 0.0, "Vzz_axis": "along c (towards a neighbouring H)", "isotope": "27Al", "quadrupole_coupling_size_MHz": 6.61, "highest_NQR_line_MHz": 1.98}, "H": {"Vzz_1e21_V_per_m2": 0.61, "asymmetry": 0.0, "isotope": "2H", "quadrupole_coupling_size_MHz": 0.042, "highest_NQR_line_MHz": 0.032}}}, "ground_state": {"method": "r²SCAN", "program": "dft", "energy_above_hull_meV_per_atom": 29, "magnetic_order": "none"}, "notes_on_the_results": {"notes": ["By Löwdin's projections, Al's p orbital along the axis of Vzz holds 0.61 electrons, and the two across it 0.82 each on average. These counts move charge from anions to cations, so they compare only between sites with like neighbours, and to about 0.03 electron. In our tests such counts followed large changes of a gradient, but not always those of about 10%.", "At Sr and H, a coarser mesh of k-points may change the gradient by up to a quarter, or by 0.04 × 10²¹ V/m² where it is small."]}, "run_times": {"this_property": ["r²SCAN single point with electric field gradients (5 atoms, 4,860 k-points): 5 s on 16 vCPUs (AMD EPYC).", "r²SCAN single point with electric field gradients (5 atoms, 2,496 k-points): 8 s on 4 vCPUs (AMD EPYC).", "r²SCAN single point (5 atoms, 1,152 k-points): 6 s on 4 vCPUs (AMD EPYC).", "Together these used 2.3 vCPU-minutes."]}}